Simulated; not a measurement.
{"formula": "YbOCl", "space_group": "R-3m", "property": "vacancy", "of": {"defect": "O vacancy", "charge": 0}, "method": {"name": "r²SCAN+rVV10 supercell, relaxed in a fixed cell", "program": "dft", "known_error": "In 25 pure metals the vacancy's energy was 0.3 eV from the measured one on average and up to 1.1 eV off, and O's in twelve oxides 0.8 eV and up to 1.9; no alloy or metallic compound was checked, and of magnetic compounds only two oxides, whose O vacancies were 0.3 and 0.9 eV too high."}, "notes": ["It is in a ferromagnetic supercell of 72 atoms that repeats every 11.1 Å.", "Without a U, a semilocal functional misjudges the 4f shell of Yb. So a vacancy that changes the number of 4f electrons may be 1 eV or more off, and in an oxide one that adds to them is probably too cheap.", "In the compound the chemical potential of O is at most its element's, and wherever it is lower, the vacancy costs less by as much.", "This functional tends to spread electrons that may really be localised, with a distortion and a deep level, and no starting structure was made to localise a single one.", "Only the neutral defect was calculated, though in a crystal with a gap a charged one may cost less.", "The values leave out spin–orbit coupling.", "The remaining notes are on the crystal's structure and ground state.", "r²SCAN binds trivalent Yb too weakly, by about 0.6 eV for each Yb atom beyond its usual error, and divalent YbCl₂ by 0.4, in our tests against measurement. It also puts Yb's filled 4f levels too high, which narrows the gap of a compound of divalent Yb or closes it.", "Beside the open 4f shell of trivalent Ce, Eu or Yb, the gap in r²SCAN+rVV10 usually opens at the 4f levels, and was 4 to 8 times too narrow in our tests on five oxides.", "r²SCAN+rVV10 can choose the wrong magnetic order, or give one to a crystal that really has none."], "caution": "Some of these results are doubtful; see the notes after them.", "structure": {"cell": {"a": 3.71, "c": 27.546}, "sites": [["Yb", "6c", 0, 0, 0.1157], ["O", "6c", 0, 0, 0.1968], ["Cl", "6c", 0, 0, 0.3872]], "relaxed_in": "r²SCAN+rVV10", "starting_structure": "a calculated one from the Materials Project"}, "values": {"formation_energy_with_its_atom_put_in_its_element_eV": 2.88, "the_same_with_no_atom_moved_eV": 4.8, "element_as": "O₂ molecules", "change_of_net_moment_muB": -2.0}, "ground_state": {"method": "r²SCAN+rVV10", "program": "dft", "energy_above_hull_meV_per_atom": 0, "magnetic_order": "ferromagnetic", "kind_of_order_is_decided_in_this_method": false}, "notes_on_the_results": {"notes": ["Relaxing moves the nearest atoms: 4 Yb by 0.25 Å outwards on average.", "The crystal's gap in r²SCAN+rVV10 is 0.60 eV, and the vacancy leaves 2.0 electrons in the conduction band or near it. Electrons or holes crowd the band of so small a cell, and an estimate of that, 0.03 eV, has been taken off the energy. Even so, the vacancy's energy can lie 0.5 eV from a lone one's.", "A learned potential (PET-OMat) gave DFT its first guess, and found no other low minimum by pushing the atoms around this vacancy. From the undistorted crystal, DFT reached the same energy.", "The remaining notes are on the crystal's structure and ground state.", "Only estimates put some other structures of this formula higher, so one may still be lower. They rest partly on a stored DFT result in the DFT code's r²SCAN, shifted by a fit to the scale of the DFT code's r²SCAN+rVV10, and partly on a structure that a learned potential relaxed, and DFT didn't.", "The magnetic order is undecided, since the lowest states are too close to rank with confidence.", "The gap depends on the order: in r²SCAN+rVV10 and on the same k-points, another state, with opposed spins and no net moment, has a gap that is 0.08 eV wider."]}, "run_times": {"this_property": ["The learned potential PET-OMat, relaxations of a supercell with a vacancy (71 atoms, 1 defect position): 21 s on 16 vCPUs (Intel Xeon).", "r²SCAN+rVV10 relaxation in a fixed cell, 3 runs (8 k-points, spin-polarised): from 52 s (71 atoms, 5 steps) to 82 s (71 atoms, 6 steps) on 16 vCPUs (AMD EPYC), summing to 3.4 min.", "r²SCAN+rVV10 single point, 4 runs (71 atoms, spin-polarised): from 37 s (8 k-points) to 2.6 min (36 k-points) on 16 vCPUs (AMD EPYC), summing to 4.9 min.", "r²SCAN+rVV10 single point, 2 runs (6 atoms, spin-polarised): 5 s (96 k-points) and 12 s (432 k-points) on 4 vCPUs (AMD EPYC).", "Together these used 2.3 vCPU-hours.", "Its runs, timed or not, include those on the perfect crystal, but not any shared ones behind its element's energy."]}}